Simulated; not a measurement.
{"formula": "LiPtIO6", "space_group": "P-31c", "property": "band gap", "method": {"name": "HSE06, without phonons or spin–orbit coupling, but for the values that name the coupling", "program": "dft", "known_error": "We have no test on such crystals, and in our tests on nine compounds of Pd, Pt or Ir without moments, none an oxide, fluoride or chloride, HSE06 missed the measured gap by 0.3 eV on average, either way."}, "notes": ["If this gap lies between the filled and the empty d levels of Pt, excitations within that shell can absorb light far below it.", "HSE06's band edges were sought on its k-mesh, at points where the ground state's bands lie at or near their edges, and where its own levels pointed to a narrower gap. So a place that symmetry doesn't fix is usually taken from those bands, and is only rough.", "The change that spin–orbit coupling makes to the gap is from HSE06 made self-consistent with it.", "Coordinates of k are in the reciprocal axes of the conventional cell."], "values": {"band_gap_eV": 3.8, "gap_type": "indirect", "valence_top_at": "near k = (0.5, −0.25, 0.47)", "conduction_bottom_at": "Γ", "least_direct_gap_eV": 3.83, "least_direct_gap_at": "near k = (0.24, 0.24, 0.36)", "band_gap_with_spin_orbit_eV": 3.75, "least_direct_gap_with_spin_orbit_eV": 3.79}, "structure": {"cell": {"a": 5.131, "c": 9.262}, "sites": [["Li", "2b", 0, 0, 0], ["Pt", "2c", "1/3", "2/3", 0.25], ["I", "2d", "2/3", "1/3", 0.25], ["O", "12i", 0.0142, 0.3647, 0.6367]], "relaxed_in": "r²SCAN", "starting_structure": "a calculated one from the Alexandria database"}, "ground_state": {"method": "r²SCAN", "program": "dft", "energy_above_hull_meV_per_atom": 19, "band_gap_eV": 2.5, "band_gap_with_spin_orbit_eV": 2.47, "magnetic_order": "none"}, "run_times": {"this_property": ["HSE06 single point with band energies, 2 runs (18 atoms): 26 s (32 k-points, bands at 3 k-points) and 32 s (48 k-points, bands at 5 k-points) on 16 vCPUs (Intel Xeon).", "HSE06+SOC single point with band energies (18 atoms, 32 k-points, bands at 3 k-points): 3.7 min on 16 vCPUs (Intel Xeon).", "Together these used 74 vCPU-minutes."]}}